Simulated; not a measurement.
{"formula": "MnCo2Zn", "space_group": "Imm2", "property": "orbital make-up of the electronic states", "method": {"name": "r²SCAN, with Löwdin's projections of the states", "program": "our DFT code", "known_error": "In our tests on 61 crystals, our DFT code and VASP agreed within 0.05 eV on a centre and 1 point on a share nine times in ten, but another choice of orbitals often changes a share by 10 to 60% of itself, and typically moves a centre by 0.1 eV, or by 0.3 for an early metal's d and 0.7 for a metal's p."}, "notes": ["Our DFT code projects the states on free atoms' orbitals, made orthogonal by Löwdin's method, and our own script averages over energy, so counts and shares are approximate.", "A shell's centre is the mean energy of the middle 80% of its filled states, over all its element's atoms, and its marks are the means around their 10% and 90% points. Its count includes its share of the bonds, so a formally empty shell has one too.", "In our tests against measurement (in arXiv:1505.05245 and arXiv:2007.11150), r²SCAN put the d states of Zn and Cd 1.6 to 3.2 eV too high.", "Energies are from the Fermi level, and states are counted down to −12 eV, or −17 for Zn 3d. A shell may have gaps between its marks, so its centre is a mean and needn't be a level. Weight in a distant band can pull a mark far out, and the centre too.", "Densities of states are of both spins, and are converged to about 5%, except beside narrow peaks and in dips. Those at the Fermi level are averaged over about 0.1 eV, so beside a steep edge they take in its tail.", "The rest of the states lies in shells that aren't named, such as most elements' outer s, or in no orbital, as between the atoms. Most metals' empty p shells aren't projected on, so their neighbours' counts and shares take in part of that weight.", "The remaining notes are on the crystal's structure and ground state.", "r²SCAN puts the magnetic metals Cr, Fe and Co too low in energy beside many of their compounds, so one that has been made can seem unstable, most of all where that element is among its competing phases.", "r²SCAN can give a metal moments that are too large, or that the real one lacks, and can choose the wrong order."], "structure": {"cell": {"a": 3.017, "b": 4.065, "c": 7.985}, "sites": [["Mn", "2a", 0, 0, 0], ["Co", "2a", 0, 0, 0.4817], ["Co", "2b", 0, 0.5, 0.7535], ["Zn", "2b", 0, 0.5, 0.2315]], "relaxed_in": "r²SCAN", "starting_structure": "a calculated one from the Alexandria database"}, "values": {"filled_shells": {"Mn 3d": {"electrons_per_atom": 5.8, "centre_eV": -2.47, "lower_mark_eV": -4.5, "upper_mark_eV": -1.0}, "Co 3d": {"electrons_per_atom": 7.8, "centre_eV": -2.54, "lower_mark_eV": -4.4, "upper_mark_eV": -0.9}, "Zn 3d": {"electrons_per_atom": 9.9, "centre_eV": -7.45, "lower_mark_eV": -7.7, "upper_mark_eV": -7.0}}, "states_at_the_fermi_level_per_eV_per_atom": 0.41, "mean_states_per_eV_per_atom_in_ranges_from_the_fermi_level": {"−1.5 to 0 eV": 0.88, "−0.3 to 0 eV": 0.34, "0 to 0.3 eV": 0.4, "0 to 1.5 eV": 0.58}, "shares_at_the_fermi_level_percent": {"Co 3d": 59, "Mn 3d": 13, "Zn 3d": 1, "the rest": 27}, "states_at_the_fermi_level_per_eV_per_atom_of_its_element": {"Mn 3d": 0.22, "Co 3d": 0.48, "Zn 3d": 0.013}}, "ground_state": {"method": "r²SCAN", "program": "our DFT code", "energy_above_hull_meV_per_atom": 41, "magnetic_order": "ferromagnetic"}, "notes_on_the_results": {"notes": ["Within 1.5 eV of the Fermi level the density of states, per eV and atom and averaged over about 0.1 eV, is highest (1.31) at −1.20 eV. Within 1.5 eV of the Fermi level it is lowest (0.31) at −0.20 eV."]}, "run_times": {"this_property": ["Our DFT code, r²SCAN single point with density of states (4 atoms, 13×13×13 k-mesh, 23×23×23 k-mesh for the density of states, spin-polarised): 1.7 min on 16 vCPUs (Intel Xeon)."]}}